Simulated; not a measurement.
{"formula": "Y3ZnGa2", "space_group": "P-3m1", "property": "magnetic ground state among collinear orders", "method": {"name": "r²SCAN", "program": "dft", "known_error": "On metals with no moment on V to Ni or in an f shell in our tests, it told rightly whether a magnet has a net moment or is an antiferromagnet in 4 of 7, gave moments to 7 of 18 that have no magnetic order, and made weak magnets' moments several times too large. Its competing phases and elements may have used any of our builds. Put on one zero, their energies agreed within 0.13 meV per atom in nine of ten, but about one magnetic run in fifty ended in another state."}, "values": {"magnetic_order": "none", "kind_of_order_is_decided_in_this_method": true, "net_moment_μB_per_formula_unit": 0.0}, "structure": {"cell": {"a": 5.037, "c": 12.349}, "sites": [["Y", "2c", 0, 0, 0.25], ["Y", "2d", "1/3", "2/3", 0.0822], ["Y", "2d", "1/3", "2/3", 0.5824], ["Zn", "2d", "1/3", "2/3", 0.8322], ["Ga", "1a", 0, 0, 0], ["Ga", "1b", 0, 0, 0.5], ["Ga", "2d", "1/3", "2/3", 0.3274]], "relaxed_in": "r²SCAN", "starting_structure": "a calculated one from the Alexandria database"}, "ground_state": {"method": "r²SCAN", "program": "dft", "energy_above_hull_meV_per_atom": 56}, "notes_on_the_results": {"notes": ["No lower state came from starting with parallel or opposed spins."]}}